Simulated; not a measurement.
{"material": "amorphous Ti₇₄Nb₂₁Ge₅ oxide", "family": "optical oxide films and glasses", "design": {"base": "Ti", "second": "Nb", "second_percent": 21, "third": "Ge", "third_percent": 5, "fourth": null, "fourth_percent": 0}, "nominal_atomic_percent": {"Ge": 1.61, "Nb": 6.76, "O": 67.79, "Ti": 23.83}, "method": "One cell of this glass, which learned potentials quenched from the melt and DFT then relaxed. One cell's values scatter about the glass's. Springs kept the hot anions from pairing. So fast a quench leaves more disorder than a real glass has, and the composition may really crystallise or unmix. VASP then calculated the cells in r²SCAN+rVV10 at one k-point, without spin. A cell counts as relaxed if no force is over 0.15 eV/Å. A learned potential proposes how the ions follow a strain or a field, and directions in which it slides are pinned. That can leave one cell's modulus a fifth too high. The moduli are Voigt's averages, an upper bound. Neighbours are counted within 1.32 times the cation's usual distance to its three nearest anions, and their means are over the cations. The mean bond length averages each kind of bond's median. The formation energy is from the elements' crystals and molecules, whose runs had their own cutoff and k-meshes, with no correction. The electrons' responses are plain r²SCAN's. The spectrum is of independent electrons on a finer mesh, with the empty bands raised by HSE06's shift. Tauc's line is fitted where α is 30,000 to 200,000 per cm, and no gap is given where it ends well below the cells' lowest transitions. The index is at 633 nm, from ε∞ in a finite field, with that spectrum's dispersion.", "check_against_measurements": {"summary": "Against measurements on dense films and bulk glasses of oxides and oxynitrides, this method's mean error, and its root-mean-square error in a change, were: density 1% low and 5% (45 cases); Young's modulus 18% low and 21% (29 cases); index 1% high and 3% (34 cases); dielectric constant κ 3% low and 37% (76 cases); Tauc gap 13% low and 23% (31 cases, and 1 with no value). Over amorphous materials of all sorts, they were 1% high and 2% for 50 bond lengths, and 1% high and 13% for 53 coordination numbers. No formation energy or thermal conductivity was compared.", "properties": {"density": {"bar": "met", "least_change_taken_as_resolved": "12%"}, "Young's modulus": {"bar": "missed, with an error in a change of 21% (23% among films), against a bar of 11% and 64% for predicting no change", "least_change_taken_as_resolved": "26%"}, "refractive index": {"bar": "missed, with an error in a change of 4.1% among films, against a bar of 3.5% and 19% for predicting no change", "least_change_taken_as_resolved": "7%"}, "dielectric constant κ": {"bar": "missed, with an error in a change of 37% (45% among films), against a bar of 15% and 90% for predicting no change", "least_change_taken_as_resolved": "57%"}, "Tauc gap": {"bar": "missed, with an error in a change of 23%, against a bar of 9% and 39% for predicting no change", "least_change_taken_as_resolved": "26%"}, "mean bond length": {"bar": "missed, with an error in a change of 2.7% among films, against a bar of 2% and 22% for predicting no change", "least_change_taken_as_resolved": "4%"}, "mean coordination number": {"bar": "missed, with an error in a change of 13% (15% among films), against a bar of 10% and 69% for predicting no change", "least_change_taken_as_resolved": "17%"}}}, "atoms_in_the_cell": {"Ge": 2, "Nb": 6, "O": 67, "Ti": 24}, "density_g_per_cm3": 3.884, "youngs_modulus_gpa": 105.403, "mean_coordination": 5.594, "mean_bond_length_angstrom": 1.931, "formation_energy_ev_per_atom": -3.101, "static_dielectric_constant": 26.255, "refractive_index": 2.283, "tauc_gap_ev": 4.144, "bulk_modulus_gpa": 99.974, "shear_modulus_gpa": 39.796, "electronic_dielectric_constant": 4.917, "hse06_gap_between_levels_at_gamma_ev": 4.218, "failures": [], "structure_from_the_learned_potential": {"cubic_cell_side_angstrom": 10.772, "positions_angstrom": {"Ge": [[8.46, 7.683, 1.554], [6.61, 9.86, 1.089]], "Nb": [[6.98, 9.804, 8.734], [1.104, 5.313, 9.078], [5.303, 5.831, 4.462], [0.196, 4.12, 1.317], [0.699, 7.64, 2.483], [0.127, 0.382, 1.766]], "O": [[0.781, 7.719, 4.43], [8.251, 5.748, 6.508], [2.605, 4.773, 7.698], [1.895, 4.05, 10.322], [10.06, 5.616, 4.867], [4.089, 2.063, 10.74], [4.472, 0.517, 4.781], [2.022, 0.851, 1.657], [9.284, 7.319, 3.062], [5.523, 0.159, 8.625], [6.905, 8.077, 7.81], [9.948, 7.676, 0.618], [9.081, 8.461, 5.767], [5.635, 4.0, 4.568], [2.343, 7.157, 6.783], [9.282, 9.064, 8.68], [6.405, 8.95, 10.359], [1.941, 0.896, 4.411], [1.804, 3.405, 1.979], [5.386, 4.256, 0.645], [9.766, 0.655, 5.832], [5.348, 6.115, 9.275], [8.546, 3.155, 7.347], [5.894, 8.918, 2.373], [10.308, 4.727, 10.284], [7.806, 5.41, 9.06], [4.443, 7.693, 4.496], [0.226, 6.961, 9.036], [6.235, 2.062, 6.525], [7.949, 0.182, 9.9], [1.371, 1.494, 6.739], [0.561, 5.857, 1.899], [10.509, 1.512, 3.354], [3.494, 9.715, 2.725], [7.302, 1.543, 4.381], [9.235, 2.924, 4.994], [8.967, 1.134, 1.571], [7.864, 10.765, 7.159], [9.538, 3.811, 2.412], [1.546, 9.251, 9.204], [3.123, 0.007, 7.738], [0.581, 9.767, 7.101], [7.007, 6.602, 4.457], [10.205, 1.182, 8.68], [2.091, 1.298, 9.596], [2.544, 7.304, 2.924], [10.602, 4.558, 7.783], [3.764, 9.983, 10.584], [8.235, 9.42, 1.553], [1.592, 8.261, 0.753], [6.07, 0.712, 1.009], [0.192, 2.197, 0.452], [3.205, 5.448, 4.957], [3.648, 2.595, 5.881], [4.477, 2.093, 2.784], [2.744, 9.368, 5.665], [5.257, 6.0, 6.721], [7.275, 6.549, 0.989], [2.646, 6.456, 9.582], [10.513, 10.396, 0.056], [3.888, 8.254, 8.439], [4.252, 7.411, 0.712], [0.857, 3.612, 5.47], [8.38, 2.853, 10.146], [0.198, 9.562, 2.646], [5.096, 6.077, 2.615], [7.092, 2.943, 2.207]], "Ti": [[8.562, 2.311, 3.006], [2.973, 8.273, 10.393], [2.38, 8.887, 7.435], [8.04, 1.709, 6.223], [3.923, 6.395, 8.133], [9.275, 1.281, 10.342], [8.77, 6.905, 4.888], [3.939, 0.576, 9.539], [5.596, 5.986, 0.521], [5.528, 2.159, 4.906], [3.042, 0.671, 5.959], [5.562, 2.467, 1.358], [9.528, 9.768, 6.871], [2.524, 7.548, 4.919], [2.257, 2.445, 0.386], [8.96, 4.091, 8.996], [10.592, 8.582, 9.888], [1.035, 0.543, 8.281], [0.255, 1.799, 5.092], [6.855, 6.298, 7.735], [3.293, 0.617, 3.097], [4.362, 8.025, 2.615], [9.687, 4.402, 6.1], [2.573, 4.078, 5.969]]}}, "structure_relaxed_by_dft": {"cubic_cell_side_angstrom": 10.771, "positions_angstrom": {"Ge": [[8.454, 7.688, 1.563], [6.603, 9.869, 1.079]], "Nb": [[6.983, 9.794, 8.73], [1.099, 5.322, 9.078], [5.299, 5.832, 4.464], [0.201, 4.117, 1.308], [0.691, 7.639, 2.473], [0.134, 0.387, 1.771]], "O": [[0.771, 7.699, 4.441], [8.27, 5.756, 6.525], [2.61, 4.78, 7.694], [1.891, 4.066, 10.344], [10.044, 5.593, 4.839], [4.081, 2.063, 10.738], [4.477, 0.52, 4.785], [2.027, 0.859, 1.652], [9.296, 7.332, 3.068], [5.523, 0.153, 8.623], [6.915, 8.07, 7.805], [9.937, 7.675, 0.614], [9.087, 8.455, 5.775], [5.615, 3.998, 4.571], [2.344, 7.161, 6.789], [9.289, 9.068, 8.678], [6.41, 8.936, 10.353], [1.944, 0.91, 4.401], [1.797, 3.404, 1.986], [5.369, 4.265, 0.646], [9.777, 0.654, 5.836], [5.346, 6.124, 9.278], [8.56, 3.158, 7.341], [5.868, 8.94, 2.367], [10.304, 4.743, 10.273], [7.786, 5.405, 9.088], [4.436, 7.685, 4.509], [0.241, 6.969, 9.034], [6.239, 2.074, 6.534], [7.944, 0.171, 9.903], [1.378, 1.488, 6.739], [0.553, 5.856, 1.887], [10.496, 1.488, 3.361], [3.473, 9.713, 2.741], [7.303, 1.533, 4.4], [9.233, 2.918, 4.991], [8.976, 1.143, 1.558], [7.87, 10.764, 7.162], [9.536, 3.801, 2.404], [1.561, 9.258, 9.208], [3.131, 0.005, 7.736], [0.592, 9.766, 7.107], [7.012, 6.59, 4.458], [10.2, 1.183, 8.677], [2.1, 1.288, 9.596], [2.539, 7.31, 2.917], [10.613, 4.563, 7.775], [3.778, 9.98, 10.594], [8.226, 9.427, 1.572], [1.576, 8.244, 0.736], [6.075, 0.729, 0.993], [0.194, 2.2, 0.437], [3.188, 5.447, 4.957], [3.643, 2.587, 5.879], [4.484, 2.101, 2.78], [2.731, 9.375, 5.656], [5.269, 5.998, 6.723], [7.274, 6.54, 1.002], [2.661, 6.452, 9.584], [10.506, 10.391, 0.06], [3.893, 8.254, 8.436], [4.248, 7.42, 0.717], [0.851, 3.606, 5.476], [8.375, 2.853, 10.135], [0.212, 9.559, 2.639], [5.096, 6.087, 2.614], [7.082, 2.943, 2.226]], "Ti": [[8.57, 2.318, 3.005], [2.978, 8.27, 10.388], [2.387, 8.892, 7.429], [8.04, 1.707, 6.228], [3.926, 6.393, 8.131], [9.261, 1.278, 10.342], [8.773, 6.896, 4.893], [3.951, 0.573, 9.541], [5.59, 5.999, 0.524], [5.534, 2.158, 4.908], [3.039, 0.655, 5.952], [5.565, 2.481, 1.351], [9.537, 9.77, 6.864], [2.509, 7.526, 4.919], [2.256, 2.445, 0.382], [8.953, 4.1, 8.995], [10.596, 8.599, 9.894], [1.032, 0.542, 8.288], [0.263, 1.792, 5.095], [6.863, 6.29, 7.738], [3.302, 0.624, 3.089], [4.356, 8.023, 2.626], [9.696, 4.391, 6.097], [2.574, 4.07, 5.974]]}}, "run_times": ["melt and quench on the learned potential PET-MAD-S 1.6 (with VASP's single points, to correct its pressure), 6 runs (99 to 103 atoms): 8,318 to 8,759 s each on 4 vCPUs (AMD EPYC).", "r²SCAN+rVV10 relaxation in VASP, 6 runs (99 to 103 atoms): 784 to 20,017 s each on 16 vCPUs (AMD EPYC, Intel Xeon).", "r²SCAN response to a field in VASP, 4 runs (99 to 103 atoms): 2,092 to 3,608 s each on 16 vCPUs (AMD EPYC, Intel Xeon).", "r²SCAN+rVV10 force constants in VASP, 4 runs (99 to 103 atoms): 1,307 to 2,406 s each on 16 vCPUs (AMD EPYC, Intel Xeon).", "r²SCAN+rVV10 elastic constants in VASP, 5 runs (99 to 103 atoms): 1,343 to 5,950 s each on 16 vCPUs (AMD EPYC, Intel Xeon).", "HSE06 levels in VASP, 4 runs (99 to 103 atoms): 274 to 355 s each on 16 vCPUs (AMD EPYC, Intel Xeon).", "r²SCAN optical spectrum in VASP, 4 runs (99 to 103 atoms): 735 to 1,217 s each on 16 vCPUs (AMD EPYC, Intel Xeon).", "r²SCAN+rVV10 elastic constants in VASP, with no result: 7,487 s on 16 vCPUs (AMD EPYC)."]}